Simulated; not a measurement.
{"formula": "Fr2NiCl5", "space_group": "P4/mmm", "property": "orbital make-up of the electronic states", "method": {"name": "r²SCAN+U+rVV10 (U = 2.4 eV on Ni), with Löwdin's projections of the states", "program": "our DFT code", "known_error": "In our tests on eleven compounds of Cr to Ni, VASP's U, which acts on other orbitals than our DFT code's, gave the d states 1 to 9 points more of the valence edge, in one made the lowest empty state another band's, and moved the d states' centre up by up to 0.4 eV and the anion's p down by up to 0.6 in the five where those were compared, while another choice of orbitals often changes a share by 10 to 60% of itself."}, "notes": ["Our DFT code projects the states on free atoms' orbitals, made orthogonal by Löwdin's method, and our own script averages over energy, so counts and shares are approximate.", "A shell's centre is the mean energy of the middle 80% of its filled states, over all its element's atoms, and its marks are the means around their 10% and 90% points. Its count includes its share of the bonds, so a formally empty shell has one too.", "Energies are from the valence-band top, and states are counted down to −12 eV, or −17 for Cl 3p. A shell may have gaps between its marks, so its centre is a mean and needn't be a level. Weight in a distant band can pull a mark far out, and the centre too.", "The U lowers the filled states of the shell that it acts on and raises the empty ones, so these figures depend on its size.", "The shares of the highest filled and the lowest empty state are means over any states that are degenerate with them. Those within 0.3 eV can differ, since a flatter band nearby can outweigh that state.", "The rest of the states lies in shells that aren't named, such as most elements' outer s, or in no orbital, as between the atoms. Most metals' empty p shells aren't projected on, so their neighbours' counts and shares take in part of that weight.", "The values leave out spin–orbit coupling.", "The remaining notes are on the crystal's structure and ground state.", "Nearly all the compounds of Fr from which the hull is built are copies of like elements' compounds, so a missing competing phase is likelier than usual.", "In our tests on five chlorides and bromides, the gap in r²SCAN with a U was up to 1.5 eV too narrow.", "r²SCAN+U+rVV10 can choose the wrong magnetic order, or give one to a crystal that really has none."], "caution": "The crystal's structure or ground state is in some doubt; see the notes after the results.", "values": {"filled_shells": {"Ni 3d": {"electrons_per_atom": 8.2, "centre_eV": -3.22, "lower_mark_eV": -4.5, "upper_mark_eV": -1.0}, "Cl 3p": {"electrons_per_atom": 5.6, "centre_eV": -1.34, "lower_mark_eV": -3.6, "upper_mark_eV": -0.2}}, "shares_within_0.3_eV_of_the_valence_band_top_percent": {"Cl 3p": 96, "Ni 3d": 1, "the rest": 2}, "shares_within_0.3_eV_of_the_conduction_band_bottom_percent": {"Cl 3p": 72, "Ni 3d": 27, "the rest": 2}, "shares_of_the_highest_filled_state_percent": {"Cl 3p": 100}, "shares_of_the_lowest_empty_state_percent": {"Cl 3p": 70, "Ni 3d": 28, "the rest": 2}}, "structure": {"cell": {"a": 7.155, "c": 5.113}, "sites": [["Fr", "2e", 0, 0.5, 0.5], ["Ni", "1a", 0, 0, 0], ["Cl", "1b", 0, 0, 0.5], ["Cl", "4j", 0.2222, 0.2222, 0]], "relaxed_in": "r²SCAN+U+rVV10 (U = 2.4 eV on Ni)", "starting_structure": "a guess, made by putting other elements into another crystal's structure, with its cell estimated from like compounds, by learned potentials and a fit to DFT's volumes"}, "ground_state": {"method": "r²SCAN+U+rVV10", "program": "our DFT code", "energy_above_hull_meV_per_atom": 85, "magnetic_order": "antiferromagnetic"}, "notes_on_the_results": {"notes": ["The remaining notes are on the crystal's structure and ground state.", "The electrons with a U may settle in several states, and this is the lowest that a search found in this cell."]}, "run_times": {"this_property": ["Our DFT code, r²SCAN+U+rVV10 single point with density of states (16 atoms, 4×4×4 k-mesh, 8×8×8 k-mesh for the density of states, spin-polarised): 82 s on 16 vCPUs (Intel Xeon)."]}}